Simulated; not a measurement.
{"formula": "NbFe2", "space_group": "Fd-3m", "property": "Bader charges", "method": {"name": "r²SCAN, with Bader's analysis of the density", "program": "our DFT code", "known_error": "In our tests on over 100 crystals, our DFT code's and VASP's mean charges of an element differed by 0.01 e in the median, and by about 0.3 e at most, in perchlorates, where our DFT code's match a calculation with all the electrons."}, "notes": ["A Bader charge is not an oxidation state: in a salt it's usually smaller, and in an alloy it also counts how the atoms share the space.", "Our own script averages the atoms' charges, and gives any maximum of the density on a bond between two like atoms of a non-metal or metalloid to those atoms.", "Electrons between the atoms, as in an electride, count as an atom's unless the density has a maximum there.", "The remaining notes are on the crystal's structure and ground state.", "r²SCAN puts the magnetic metals Cr, Fe and Co too low in energy beside many of their compounds, so one that has been made can seem unstable, most of all where that element is among its competing phases.", "r²SCAN can give a metal moments that are too large, or that the real one lacks, and can choose the wrong order."], "caution": "The crystal's structure or ground state is in some doubt; see the notes after the results.", "structure": {"origin_choice": 2, "cell": {"a": 6.895}, "sites": [["Nb", "8a", 0.125, 0.125, 0.125], ["Fe", "16d", 0.5, 0.5, 0.5]], "relaxed_in": "r²SCAN", "starting_structure": "a calculated one from the Materials Project"}, "values": {"mean_charges_e": {"Nb": 0.82, "Fe": -0.41}, "mean_basin_volumes_Å3": {"Nb": 15.1, "Fe": 13.0}}, "ground_state": {"method": "r²SCAN", "program": "our DFT code", "energy_above_hull_meV_per_atom": 8, "magnetic_order": "ferromagnetic"}, "notes_on_the_results": {"notes": ["The remaining notes are on the crystal's structure and ground state.", "Another structure of this formula, one from the Materials Project in space group P6_3/mmc, lies 5 meV per atom below the crystal."]}, "run_times": {"this_property": ["Our DFT code, r²SCAN single point with Bader charges (6 atoms, 10×10×10 k-mesh, spin-polarised): 27 s on 4 vCPUs (AMD EPYC)."]}}